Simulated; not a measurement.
{"title": "The resistivity that dilute S adds to MoSi2", "method": "Plane-wave PAW DFT in our DFT code, at 570 eV with a Fermi–Dirac smearing of 0.1 eV. In a small cell of 81 sites, r²SCAN relaxed each defect from one or more shaken starts with no symmetry, and the lowest end was searched for lower electronic and magnetic states in each functional but LAK, which is run without spin, and only where r²SCAN finds no moment. A moment that gains under 0.01 eV is dropped. That form, and up to two within 0.2 eV of it, were then relaxed with their symmetry held in a large cell of 225 sites at the crystal's own lattice, which chose between them. The resistivity is that of a lone defect in the infinite metal, to all orders in the large cell's self-consistent potential (on 3×3×3 k-points), and is averaged over its equivalent sites and orientations. One at.% is one defect for each 100 of the crystal's atoms. PBEsol, RPBE and LAK take the same structure, scaled to their own volume of the crystal. It's the cold, dilute limit, with no phonons, clusters or Kondo effect, and with no spin–orbit coupling unless that is named.", "our tests": "In our r²SCAN tests on about ten symmetric defects in six good metals, a denser mesh or a smearing of 0.04 eV changed the resistivity by at most 2%, and a cell of half the size by at most 4% (or 5% for one very weak scatterer). On 28 impurities' places, about twice as many fresh starts of the same kinds found nothing lower by more than about 0.01 eV, but other kinds of start often did. The functionals' spread is no bound on the error. Every guest between the sites also had a separate search, which began with it in a host atom's place. That found a lower form for about one in twelve, all in compounds, and their records give that form or tell of it. About half of all the guests between the sites also had a wider search in VASP, which led to a form lower than ours for about 4% of them, so some of the rest probably have one too. Where H, B, C, N, O, F, P, S, Cl or Ar stands for a host atom, it was also searched from farther off that site. That found a lower form or pair at about one site in five, as their records say. Other guests had that search only in a few roomy hosts. About 600 of the searched sites also had a wider search in VASP, which led to a still lower form or pair at about 4% of them, so some of the rest probably have one too.", "lab check": "This method passed its lab check on elemental metals. The main method differed from the measured residual resistivities of 67 solutes and vacancies, in 12 elemental metals, by 30% on average, where our limit for passing is 35%. The 6 vacancies were off by a factor of 1.6 on average (5 too high), and the 12 solutes in cobalt by a factor of 1.6 on average (11 too low). The worst was a magnetic solute, too low by a factor of 4.9 in r²SCAN, but within a quarter in three other functionals. The main method differed from 6 less certain values, among them Ru's only two, by a factor of 2.3 on average. We found no measurement for Rh, Ir or a compound.", "host": {"formula": "MoSi2", "structure": "C11b", "space group": "I4/mmm (139)", "a, b and c in r²SCAN, Å": [3.202, 3.202, 7.819]}, "defects": [{"defect": "S begun between the sites, with a host atom displaced", "the added resistivity in the dilute limit, in µΩ·cm per at.%, as a mean over directions": {"r²SCAN": 249.0, "PBEsol": 178.0, "RPBE": 204.0, "LAK": 364.0}, "the methods' range, as % of their mean": 75, "that resistivity along each axis, in r²SCAN": {"a": 236.0, "c": 276.0}, "that resistivity from the small cell, in r²SCAN": {"relaxed": 339.0}, "the relaxed defect, in r²SCAN": {"nearest atoms' distances from it, Å (and those of their sites in the perfect crystal)": ["1 Si at 2.06 (0.71)", "2 Mo at 2.34 (2.35)", "2 Si at 2.35 (2.18)", "1 Mo at 2.51 (2.54)"], "largest move of a host atom, Å": 1.42, "swelling of the crystal at a fixed number of sites, Å³, from the stress": 20.0}, "search": {"starts": 4, "of which ended in this form": 1, "next lowest ends, in r²SCAN": [{"eV higher, in the large cell": 0.29, "nearest atoms": {"Si": 4, "Mo": 2}, "shortest distance, Å": 2.12}, {"eV higher, in the small cell": 0.46, "nearest atoms": {"Si": 2, "Mo": 2}, "shortest distance, Å": 2.07}]}, "doubts": ["Some of these results are doubtful; see the notes after them."], "notes_on_the_results": {"doubts": ["Defects add very much in this crystal, as they do in semimetals. The value is only the slope at vanishing concentration, with the pure, cold crystal's Fermi level. A whole at.% would shift and blur the bands, and may add far less, as it may at room temperature.", "The small cell's value is 36% higher, so the large one's may not have converged.", "A host atom has moved 1.42 Å from its site, so the name says only how the defect began, and the method is less reliable for it.", "Its r²SCAN energy of formation is about 0.6 eV lower than in the small cell, and so may not have converged.", "In r²SCAN, PBEsol, RPBE and LAK the program warns that the defect's disturbance fills the supercell."]}}, {"defect": "S bound to a vacancy on the Mo site", "the added resistivity in the dilute limit, in µΩ·cm per at.%, as a mean over directions": {"r²SCAN": 171.0, "PBEsol": 169.0, "RPBE": 169.0, "LAK": 177.0}, "the methods' range, as % of their mean": 5, "that resistivity along each axis, in r²SCAN": {"a": 210.0, "c": 93.0}, "that resistivity from the small cell, in r²SCAN": {"relaxed": 172.0, "with the host's atoms left on their sites": 181.0}, "the relaxed defect, in r²SCAN": {"nearest atoms' distances from it, Å (and those of their sites in the perfect crystal)": ["1 Si at 2.08 (1.78)", "4 Si at 2.38 (2.31)"], "largest move of a host atom, Å": 0.3, "distance from the site's middle, Å": 0.85, "swelling of the crystal at a fixed number of sites, Å³, from the stress": 7.5, "Bader charge, e": -1.58, "host atoms' median Bader charges, e": {"Mo": 0.15, "Si": -0.08}}, "search": {"starts": 2, "of which ended in this form": 2}, "doubts": ["Some of these results are doubtful; see the notes after them."], "notes_on_the_results": {"doubts": ["Defects add very much in this crystal, as they do in semimetals. The value is only the slope at vanishing concentration, with the pure, cold crystal's Fermi level. A whole at.% would shift and blur the bands, and may add far less, as it may at room temperature."]}}, {"defect": "S on the Si site", "the added resistivity in the dilute limit, in µΩ·cm per at.%, as a mean over directions": {"r²SCAN": 58.3, "PBEsol": 41.6, "RPBE": 47.1, "LAK": 84.6}, "the methods' range, as % of their mean": 74, "that resistivity along each axis, in r²SCAN": {"a": 58.4, "c": 57.9}, "that resistivity from the small cell, in r²SCAN": {"relaxed": 97.6, "with the host's atoms left on their sites": 119.0}, "the relaxed defect, in r²SCAN": {"nearest atoms' distances from it, Å (and those of their sites in the perfect crystal)": ["4 Mo at 2.53 (2.58)", "1 Si at 2.61 (2.52)", "1 Mo at 2.65 (2.68)", "4 Si at 2.73 (2.66)"], "largest move of a host atom, Å": 0.1, "distance from the site's middle, Å": 0.06, "swelling of the crystal at a fixed number of sites, Å³, from the stress": 0.7, "Bader charge, e": -0.89, "host atoms' median Bader charges, e": {"Mo": 0.15, "Si": -0.08}}, "search": {"starts": 2, "of which ended in this form": 2}, "doubts": ["Some of these results are doubtful; see the notes after them."], "notes_on_the_results": {"doubts": ["Defects add very much in this crystal, as they do in semimetals. The value is only the slope at vanishing concentration, with the pure, cold crystal's Fermi level. A whole at.% would shift and blur the bands, and may add far less, as it may at room temperature.", "The small cell's value is 67% higher, so the large one's may not have converged.", "In r²SCAN, PBEsol, RPBE and LAK the program warns that the defect's disturbance fills the supercell."]}}], "where it sits": {"about": "Each place's energy over the lowest one's, in eV, with any host atom that it replaces returned to the crystal. Vibrations are left out, and this doesn't say how much dissolves. The energies depend on the host's chemical potentials, and are given at the two outer bounds, where one of its own point defects costs nothing. A compound that forms a second phase first can stop an eV or more short of either. A functional is left out if those defects lack it, or if in it they would form by themselves. A place that is lowest at both bounds is lowest at any composition, and otherwise these don't settle it.", "at the bound that is rich in Mo": {"begun between the sites, with a host atom displaced": {"r²SCAN": 6.52, "PBEsol": 6.47, "RPBE": 6.1}, "bound to a vacancy on the Mo site": {"r²SCAN": 7.72, "PBEsol": 7.54, "RPBE": 6.98}, "on the Si site": {"r²SCAN": 0.0, "PBEsol": 0.0, "RPBE": 0.0}}, "at the bound that is rich in Si": {"begun between the sites, with a host atom displaced": {"r²SCAN": 4.7, "PBEsol": 4.69, "RPBE": 4.48}, "bound to a vacancy on the Mo site": {"r²SCAN": 0.0, "PBEsol": 0.0, "RPBE": 0.0}, "on the Si site": {"r²SCAN": 1.13, "PBEsol": 1.09, "RPBE": 1.06}}, "halfway between those": {"begun between the sites, with a host atom displaced": {"r²SCAN": 5.04, "PBEsol": 5.04, "RPBE": 4.76}, "bound to a vacancy on the Mo site": {"r²SCAN": 3.3, "PBEsol": 3.23, "RPBE": 2.96}, "on the Si site": {"r²SCAN": 0.0, "PBEsol": 0.0, "RPBE": 0.0}}}, "series": ["The resistivity of S between the sites in conductors for wiring (those whose own defects typically add over 60 µΩ·cm per at.%)", "The resistivity of foreign atoms between the sites of MoSi2", "The resistivity of S in place of an atom in conductors for wiring (those whose own defects typically add over 60 µΩ·cm per at.%)", "The resistivity of foreign atoms on the Mo site of MoSi2", "The resistivity of foreign atoms on the Si site of MoSi2"], "structures, in r²SCAN": {"crystal": {"primitive vectors, Å": [[0.0, -3.2017, 0.0], [-3.2017, 0.0, 0.0], [1.6009, -1.6009, -3.9094]], "atoms, Å": ["Mo 0 0 0", "Si -1.6009 -1.6009 -1.288", "Si 0 -3.2017 -2.6215"], "supercell, in primitive vectors": [[0, 5, 0], [-5, 0, 0], [-4, 4, 3]]}, "S begun between the sites, with a host atom displaced": {"place in the crystal, Å": [0.912, -1.601, -1.461], "nearest atoms, from there": ["S 0 0 0", "Si 2.045 0 -0.259", "Mo -0.924 -1.599 1.432", "Mo -0.924 1.599 1.432", "Si -1.04 1.717 -1.232", "Si -1.04 -1.717 -1.232", "Mo 0.629 0 -2.428", "Si -2.688 0 0.148", "Si 0.74 0 2.75", "Mo 2.355 -1.665 1.496", "Mo 2.355 1.665 1.496", "Si 2.323 1.967 -1.218", "Si 2.323 -1.967 -1.218", "Si 0.655 -3.245 0.194", "Si 0.655 3.245 0.194", "Mo -2.541 0 -2.457", "Si -2.54 0 2.751", "Mo 0.647 3.225 -2.456", "Mo 0.647 -3.225 -2.456", "Si -2.551 -3.229 0.175", "Si -2.551 3.229 0.175", "Si -0.941 1.612 -3.758", "Si -0.941 -1.612 -3.758", "Si 4.262 0 0.208", "Si 0.694 3.209 2.755", "Si 0.694 -3.209 2.755"]}, "S bound to a vacancy on the Mo site": {"place in the crystal, Å": [0.0, 0.0, 0.0], "nearest atoms, from there": ["S 0 0 0.845", "Si -1.568 1.568 -1.273", "Si 1.568 1.568 -1.273", "Si -1.568 -1.568 -1.273", "Si 1.568 -1.568 -1.273", "Si 0 0 -2.592", "Si 1.658 1.658 1.269", "Si -1.658 1.658 1.269", "Si 1.658 -1.658 1.269", "Si -1.658 -1.658 1.269", "Si 0 0 2.926", "Mo 0 -3.247 -0.017", "Mo 0 3.247 -0.017", "Mo -3.247 0 -0.017", "Mo 3.247 0 -0.017", "Si 0 3.19 2.599", "Si -3.19 0 2.599", "Si 3.19 0 2.599", "Si 0 -3.19 2.599", "Si 0 3.21 -2.62", "Si -3.21 0 -2.62", "Si 3.21 0 -2.62", "Si 0 -3.21 -2.62", "Mo 1.601 1.601 -3.907", "Mo -1.601 1.601 -3.907", "Mo 1.601 -1.601 -3.907", "Mo -1.601 -1.601 -3.907"]}, "S on the Si site": {"place in the crystal, Å": [-1.601, -1.601, -1.288], "nearest atoms, from there": ["S 0 0 0.061", "Mo 1.573 -1.573 1.264", "Mo -1.573 -1.573 1.264", "Mo 1.573 1.573 1.264", "Mo -1.573 1.573 1.264", "Mo 0 0 -2.592", "Si 0 0 2.672", "Si 1.649 1.649 -1.358", "Si -1.649 1.649 -1.358", "Si 1.649 -1.649 -1.358", "Si -1.649 -1.649 -1.358", "Si 0 -3.23 -0.004", "Si 0 3.23 -0.004", "Si -3.23 0 -0.004", "Si 3.23 0 -0.004", "Si 0 3.205 2.574", "Si 3.205 0 2.574", "Si -3.205 0 2.574", "Si 0 -3.205 2.574", "Mo 0 3.197 -2.616", "Mo -3.197 0 -2.616", "Mo 3.197 0 -2.616", "Mo 0 -3.197 -2.616", "Si 1.595 1.595 -3.91", "Si -1.595 1.595 -3.91", "Si 1.595 -1.595 -3.91", "Si -1.595 -1.595 -3.91"]}}, "run_times": ["r²SCAN relaxation of the perfect crystal in our DFT code (3 atoms): 12 s on 8 vCPUs (AMD EPYC).", "r²SCAN relaxations from several starts, without symmetry, in our DFT code, 3 runs (81 to 82 atoms): 896 to 1,543 s each on 16 vCPUs (AMD EPYC 9755, Intel Xeon).", "r²SCAN relaxation in our DFT code, 4 runs (225 to 226 atoms): 269 to 628 s each on 16 vCPUs (AMD EPYC, Intel Xeon).", "r²SCAN search for lower electronic states in our DFT code, 3 runs (81 to 82 atoms): 305 to 837 s each on 16 vCPUs (AMD EPYC, AMD EPYC 9755, Intel Xeon).", "PBEsol stresses of the perfect crystal, for its volume, in our DFT code (3 atoms): 15 s on 8 vCPUs (AMD EPYC).", "PBEsol search for lower electronic states in our DFT code, 3 runs (81 to 82 atoms): 120 to 285 s each on 16 vCPUs (AMD EPYC, Intel Xeon).", "RPBE stresses of the perfect crystal, for its volume, in our DFT code (3 atoms): 17 s on 8 vCPUs (AMD EPYC).", "RPBE search for lower electronic states in our DFT code, 3 runs (81 to 82 atoms): 131 to 292 s each on 16 vCPUs (AMD EPYC, Intel Xeon).", "r²SCAN residual resistivity in our DFT code, 8 runs (81 to 226 atoms): 67 to 1,080 s each on 16 vCPUs (AMD EPYC, AMD EPYC 9755, AMD EPYC 9R45, Intel Xeon, Intel Xeon 6975P-C, Intel Xeon Platinum 8488C).", "PBEsol residual resistivity in our DFT code, 3 runs (225 to 226 atoms): 308 to 696 s each on 16 vCPUs (Intel Xeon, Intel Xeon 6975P-C).", "RPBE residual resistivity in our DFT code, 3 runs (225 to 226 atoms): 352 to 589 s each on 16 vCPUs (AMD EPYC, AMD EPYC 9755, Intel Xeon).", "LAK stresses of the perfect crystal, for its volume, in our DFT code (3 atoms): 19 s on 8 vCPUs (AMD EPYC).", "LAK residual resistivity in our DFT code, 3 runs (225 to 226 atoms): 291 to 675 s each on 16 vCPUs (AMD EPYC, AMD EPYC 9755, Intel Xeon 6975P-C).", "r²SCAN single point on the perfect supercell in our DFT code, 2 runs (81 to 225 atoms): 13 to 27 s each on 16 vCPUs (AMD EPYC).", "PBEsol single point on the perfect supercell in our DFT code (225 atoms): 24 s on 16 vCPUs (AMD EPYC).", "RPBE single point on the perfect supercell in our DFT code (225 atoms): 25 s on 16 vCPUs (AMD EPYC).", "r²SCAN stresses of the perfect crystal, for its volume, in our DFT code (3 atoms): 15 s on 8 vCPUs (AMD EPYC)."]}